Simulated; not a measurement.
{"formula": "Ba(BrO3)2", "space_group": "C2/c", "property": "lattice thermal conductivity", "of": {"temperature_K": 300}, "method": {"name": "the phonons' Boltzmann equation with three-phonon, four-phonon and isotope scattering, and wave-like tunnelling between branches, on forces from r²SCAN", "program": "The DFT code, phono3py 4.13 and FourPhonon 1.3, with our own scripts for the force constants", "known_error": "In our test of r²SCAN near 300 K on 44 crystals that are bonded in three dimensions, it lay typically 13% above single crystals' measured values and 50% above polycrystals', and one in ten was off by a factor of 2."}, "notes": ["The conductivity is a mean over directions, for the perfect lattice as it is at 0 K, whether or not that survives to this temperature.", "The force constants were fitted to the forces in 78 randomly displaced supercells, with Born charges found by perturbation theory with r²SCAN.", "The strongest bonds set the cubic forces' share, which says little of a loosely held atom.", "The carriers' medians are weighted by the heat that each mode carries, and that of the free path needn't be the product of the other two. These medians follow whichever modes still carry the heat, so more scattering can raise them.", "Branches are counted from the lowest at each wavevector.", "The phonons' mesh has 350 wavevectors, and a listed mode's share of the heat is that of all its equivalent wavevectors together. The modes nearest Γ also stand for the longer waves that the mesh misses, so their shares, and those of the lowest frequencies, depend on the mesh. The four-phonon rates are sampled at random, so the lifetime and share of a mode that is scattered mostly that way can be far off.", "Tunnelling between branches is in the conductivity, and is left out of the shares of the heat and of the medians.", "An element's sites are numbered in the order in which the structure lists them.", "Wavevectors q are in the reciprocal axes of the conventional cell.", "The remaining notes are on the crystal's structure and ground state.", "The gap in r²SCAN is typically 20 to 30% too narrow, by our tests."], "structure": {"cell": {"a": 12.352, "b": 7.994, "c": 8.582, "beta": 129.47}, "sites": [["Ba", "4e", 0, 0.1473, 0.25], ["Br", "8f", 0.1908, 0.4864, 0.6863], ["O", "8f", 0.0975, 0.3397, 0.087], ["O", "8f", 0.1435, 0.052, 0.6505], ["O", "8f", 0.1894, 0.4055, 0.5059]], "relaxed_in": "r²SCAN", "starting_structure": "a measured one from the Crystallography Open Database"}, "values": {"conductivity_W_per_m_K": 1.2, "conductivity_by_axis_W_per_m_K": {"a": 1.4, "b": 0.83, "c": 1.3}, "principal_conductivities_W_per_m_K": [0.83, 1.3, 1.4], "isotopically_pure_conductivity_W_per_m_K": 1.2, "conductivity_in_100_nm_grains_W_per_m_K": 1.0, "conductivity_by_axis_within_one_100_nm_grain_W_per_m_K": {"a": 1.2, "b": 0.73, "c": 1.1}, "frequency_below_which_heat_is_carried_in_100_nm_grains_cm-1": {"50%": 39, "90%": 129}, "percent_of_heat_by_the_lowest_three_branches_in_100_nm_grains": 69, "lattice_thermal_diffusivity_mm2_per_s": 0.65, "isochoric_heat_capacity_MJ_per_m3_K": 1.78, "heat_carriers": {"median_free_path_nm": 12, "median_speed_km_per_s": 2.0, "median_lifetime_ps": 5.7, "percent_of_heat_capacity_that_carries_half_the_heat": 1.0}, "frequency_below_which_heat_is_carried_cm-1": {"50%": 36, "90%": 114}, "percent_of_heat_by_frequency_cm-1": {"0 to 50": 69, "50 to 100": 19, "100 to 150": 5, "150 to 200": 1, "200 to 250": 0, "250 to 300": 0, "300 to 350": 0, "350 to 400": 2, "over 400": 4}, "percent_of_heat_by_branch": {"1": 28, "2": 24, "3": 21, "4": 4, "5": 2, "6": 1, "7 to 54": 19}, "modes_that_carry_the_most_heat": [{"branch": 1, "at": "q = (1/5, 1/7, −1/5)", "equivalent_wavevectors": 4, "frequency_cm-1": 14, "speed_km_per_s": 2.5, "lifetime_ps": 20, "percent_of_heat": 3.1}, {"branch": 3, "at": "q = (1/5, 0, −1/5)", "equivalent_wavevectors": 2, "frequency_cm-1": 27, "speed_km_per_s": 3.4, "lifetime_ps": 15, "percent_of_heat": 2.8}, {"branch": 3, "at": "q = (1/5, 0, 0)", "equivalent_wavevectors": 2, "frequency_cm-1": 28, "speed_km_per_s": 3.9, "lifetime_ps": 12, "percent_of_heat": 2.5}, {"branch": 3, "at": "q = (1/5, 1/7, −1/5)", "equivalent_wavevectors": 4, "frequency_cm-1": 34, "speed_km_per_s": 3.1, "lifetime_ps": 9.7, "percent_of_heat": 2.3}, {"branch": 3, "at": "q = (1/5, 1/7, 0)", "equivalent_wavevectors": 4, "frequency_cm-1": 32, "speed_km_per_s": 3.4, "lifetime_ps": 7.6, "percent_of_heat": 2.0}, {"branch": 1, "at": "q = (1/5, 0, −1/5)", "equivalent_wavevectors": 2, "frequency_cm-1": 18, "speed_km_per_s": 2.4, "lifetime_ps": 20, "percent_of_heat": 1.9}, {"branch": 2, "at": "q = (1/5, 0, 0)", "equivalent_wavevectors": 2, "frequency_cm-1": 16, "speed_km_per_s": 2.3, "lifetime_ps": 24, "percent_of_heat": 1.8}, {"branch": 2, "at": "q = (1/5, 1/7, −1/5)", "equivalent_wavevectors": 4, "frequency_cm-1": 22, "speed_km_per_s": 2.2, "lifetime_ps": 15, "percent_of_heat": 1.8}], "heat_capacity_weighted_anharmonic_linewidth_percent_of_frequency": 3.8, "that_linewidth_without_four_phonon_scattering_percent": 2.2, "cubic_forces_at_classical_thermal_displacements_percent_of_harmonic": 16, "four_phonon_percent_of_heat_carrying_phonons_scattering": 16, "tunnelling_percent_of_conductivity": 19}, "ground_state": {"method": "r²SCAN", "program": "dft", "energy_above_hull_meV_per_atom": 119, "magnetic_order": "none"}, "notes_on_the_results": {"notes": ["The direction of the lowest principal value lies along b.", "The conductivity would be 21% higher without four-phonon scattering, and unchanged in the relaxation-time approximation.", "Our own correction for the longest sound waves, which phono3py's mesh samples poorly, gives 12% of the conductivity.", "The grains' walls are taken to scatter every phonon. The conductivity in grains includes 0.22 W/(m K) of tunnelling, which was calculated again with the walls' scattering added to the modes' widths. The values by axis within one grain include tunnelling.", "Tunnelling isn't calculated again for the mean values without four-phonon scattering and with one isotope of each element, but is held at 0.22 W/(m K).", "By the fitted force constants, the lowest optical mode at Γ is 62 cm⁻¹, with 61% of its kinetic energy on Br and 38% on O (23% on O2); and the lowest mode of the waves that double the cell, at q = (1/2, 1/2, 1/2), is 30 cm⁻¹, with 51% of its kinetic energy on Ba, 28% on Br and 21% on O. Under 40 cm⁻¹ the fit can be off by tens of cm⁻¹, and can hide a weak instability. A mode can be low because its atoms are heavy, so these shares needn't show which atom is held most loosely.", "A separate calculation of its harmonic spectrum, by frozen waves, found no imaginary mode at its own wavevectors."]}, "run_times": {"this_property": ["Drawing of randomly displaced supercells: 2 s on 4 vCPUs (AMD EPYC).", "r²SCAN single point, 46 runs: from 7 s (90 atoms, 2 k-points) to 19 s (90 atoms, 6 k-points) on 16 vCPUs (AMD EPYC), summing to 7.5 min.", "r²SCAN single point, 36 runs: from 10 s (72 atoms, 1 k-point) to 21 s (54 atoms, 4 k-points) on 4 vCPUs (AMD EPYC), summing to 9.8 min.", "r²SCAN DFPT permittivity and Born charges with their ground state (18 atoms, 3×3×3 k-mesh, further k-points of its own for the field's response): 13 s on 16 vCPUs (AMD EPYC).", "phono3py and FourPhonon, phonon Boltzmann transport with three-phonon scattering and randomly sampled four-phonon processes, after a fit of force constants to given forces (18 atoms, 350 three-phonon q-points): 3.7 min on 16 vCPUs (AMD EPYC).", "Together these used 3.7 vCPU-hours."]}}